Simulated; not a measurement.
{"formula": "Hf5TiIn2", "space_group": "I4/mmm", "property": "electric field gradients and quadrupole couplings", "method": {"name": "r²SCAN", "program": "our DFT code", "known_error": "In our tests on 74 crystals, 83 quadrupole couplings of various elements lay typically 10% from the measured ones, and within 25% four times in five, though small ones can be far off."}, "notes": ["The gradients are for atoms at rest. Vzz is the tensor's principal value of largest size. A coupling is the size of eQVzz/h, for the isotope's tabulated quadrupole moment Q (Stone, IAEA, INDC(NDS)-0833, 2021). A site's number counts its element's sites in the structure's order.", "Spin–orbit coupling is left out, which can move the gradients at and beside Hf and In. In our tests it moved some heavy elements' by next to nothing, and Bi's in Bi₂Se₃ by over half."], "caution": "Some of these results are doubtful; see the notes after them.", "values": {"sites": {"Hf1": {"Vzz_1e21_V_per_m2": -12.9, "asymmetry": 0.0, "isotope": "177Hf", "quadrupole_coupling_size_MHz": 1051, "highest_NQR_line_MHz": 225}, "Hf2": {"Vzz_1e21_V_per_m2": 5.5, "asymmetry": 0.86, "isotope": "177Hf", "quadrupole_coupling_size_MHz": 448, "highest_NQR_line_MHz": 88.3}, "Ti": {"Vzz_1e21_V_per_m2": -3.76, "asymmetry": 0.0, "isotope": "49Ti", "quadrupole_coupling_size_MHz": 22.4, "highest_NQR_line_MHz": 4.81}, "In": {"Vzz_1e21_V_per_m2": -14.1, "asymmetry": 0.0, "Vzz_axis": "along c", "isotope": "115In", "quadrupole_coupling_size_MHz": 264, "highest_NQR_line_MHz": 43.9}}}, "structure": {"cell": {"a": 4.346, "c": 18.174}, "sites": [["Hf", "2a", 0, 0, 0], ["Hf", "8g", 0, 0.5, 0.1203], ["Ti", "2b", 0, 0, 0.5], ["In", "4e", 0, 0, 0.2502]], "relaxed_in": "r²SCAN", "starting_structure": "a calculated one from the Alexandria database"}, "ground_state": {"method": "r²SCAN", "program": "our DFT code", "energy_above_hull_meV_per_atom": 45, "magnetic_order": "none"}, "repeats": [{"of": "a calculation of field gradients", "report": ["Electric field gradients at In, by VASP in r²SCAN, for the crystal at rest. Vzz is the tensor's principal value of largest size, in 10²¹ V/m², and η its asymmetry. C_Q is the size of eQVzz/h, for ¹¹⁵In, which has spin 9/2 and Q = +772 mb. Every atom is held where it was in our DFT code's calculation of the field gradients.", "In: Vzz = −13.1 along c and η = 0, so ¹¹⁵In has C_Q = 244 MHz and its highest NQR line at 40.7 MHz.", "Vzz at other sites: Hf1 −13.0, Hf2 −4.97 (with η = 0.87, so of unsure sign), Ti −3.76.", "Spin–orbit coupling is left out, which can move the gradients at and beside Hf and In.", "In our tests in r²SCAN, gradients of over 10²¹ V/m² differed between the two codes by 2.5% in the median, and by 14% or more at one site in ten.", "The number of sites follows from the structure, which the repeat holds, so it isn't checked."]}], "notes_on_the_results": {"notes": ["By Löwdin's projections, In's p orbital along the axis of Vzz holds 0.99 electrons, and the two across it 0.72 each on average. These counts move charge from anions to cations, so they compare only between sites with like neighbours, and to about 0.03 electron. In our tests such counts followed large changes of a gradient, but not always those of about 10%.", "At Hf1, Hf2 and Ti, a coarser mesh of k-points may change the gradient by up to a quarter, or by 0.04 × 10²¹ V/m² where it is small.", "Where the asymmetry is near 1, Vzz's sign and axis say little."]}, "run_times": {"this_property": ["Our DFT code, r²SCAN single point with electric field gradients (8 atoms, 2,352 k-points): 34 s on 16 vCPUs (Intel Xeon).", "Our DFT code, r²SCAN single point with electric field gradients (8 atoms, 1,125 k-points): 55 s on 4 vCPUs (Intel Xeon).", "Our DFT code, r²SCAN single point (8 atoms, 512 k-points): 46 s on 4 vCPUs (Intel Xeon).", "Together these used 16 vCPU-minutes."]}}